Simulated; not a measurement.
{"formula": "Ta4Rh5Zn", "space_group": "P4/mmm", "property": "plasma frequency and Fermi velocity", "method": {"name": "r²SCAN", "program": "The DFT code and BoltzTraP2 26.3.1", "known_error": "In our tests on 28 metals, its plasma frequencies missed the measured ones by 13% in the median and were mostly too high, most of all in the magnets Fe and FeSn, at 1.7 and 2.6 times the measured."}, "notes": ["BoltzTraP2 interpolated the bands from 867 irreducible k-points. The sums over the Fermi surface are at 300 K, without spin–orbit coupling. The plasma frequency is Drude's, unscreened. All electrons are taken to have one mean free path λ, which isn't calculated. Correlations that make electrons heavier are left out."], "values": {"plasma_frequency_eV": 6.14, "rms_fermi_velocity_1e5_m_per_s": 5.49, "resistivity_times_mean_free_path_1e-16_ohm_m2": 7.61, "lowest_plasma_frequency_eV": 5.28, "highest_plasma_frequency_eV": 6.53, "resistivity_times_mean_free_path_along_best_axis_1e-16_ohm_m2": 6.59, "resistivity_times_mean_free_path_along_worst_axis_1e-16_ohm_m2": 11.0}, "structure": {"cell": {"a": 2.886, "c": 18.23}, "sites": [["Ta", "2g", 0, 0, 0.1037], ["Ta", "2g", 0, 0, 0.3118], ["Rh", "1c", 0.5, 0.5, 0], ["Rh", "2h", 0.5, 0.5, 0.2078], ["Rh", "2h", 0.5, 0.5, 0.4103], ["Zn", "1b", 0, 0, 0.5]], "relaxed_in": "r²SCAN", "starting_structure": "a calculated one from the Alexandria database"}, "ground_state": {"method": "r²SCAN", "program": "dft", "energy_above_hull_meV_per_atom": 63, "magnetic_order": "none"}, "notes_on_the_results": {"notes": ["The plasma frequency is 6.53 eV in the ab plane and 5.28 along c, with a root mean square of 6.14. On their own k-mesh, these sums have 0.73 states per eV and atom at the Fermi level.", "The resistivity times λ is 6.59 × 10⁻¹⁶ Ω m² in the ab plane and 11.0 along c, with a harmonic mean of 7.61."]}, "run_times": {"this_property": ["r²SCAN single point with band energies (10 atoms, 392 k-points, bands at 70 k-points): 20 s on 4 vCPUs (AMD EPYC).", "r²SCAN single point with band energies, 6 runs (10 atoms, 392 k-points): from 8 s (bands at 161 k-points) to 21 s (bands at 867 k-points) on 16 vCPUs (AMD EPYC), summing to 90 s.", "BoltzTraP2, band interpolation and Boltzmann transport, 4 runs (10 atoms, 15 bands): from 10 s (70 irreducible k-points) to 20 s (867 irreducible k-points) on 4 vCPUs (AMD EPYC), summing to 57 s.", "Together these used 29 vCPU-minutes."]}}